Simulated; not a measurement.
{"formula": "InF3", "space_group": "R-3c", "property": "relaxed structure and ground state", "method": {"name": "PBEsol", "program": "VASP 6.6.1", "in_general": "The crystal is relaxed with density functional theory in VASP, a plane-wave PAW code, using PBEsol, a GGA functional, with spin. DFT starts from a learned potential's guess (PET-MAD or PET-OMat) where that lies near the starting structure, and from the starting structure too where the guess goes far. A few collinear magnetic orders are tried wherever a moment survives, and the relaxation keeps the starting symmetry unless such an order lowers it. All this is at 0 K, for perfectly ordered crystals, without zero-point energy, spin–orbit coupling, a Hubbard U or long-range dispersion forces. VASP gives the energies, forces and stresses, and our own optimiser moves the atoms and the cell, with the stress corrected for the finite cutoff."}, "structure": {"cell": {"a": 5.418, "c": 14.446}, "sites": [["In", "6b", 0, 0, 0], ["F", "18e", 0.379, 0, 0.25]], "relaxed_in": "PBEsol", "starting_structure": "a measured one from the Crystallography Open Database", "before_relaxation": {"space_group": "R-3c", "cell": {"a": 5.41, "c": 14.377}, "sites": [["In", "6b", 0, 0, 0], ["F", "18e", 0.3916, 0, 0.25]]}}, "values": {"volume_Å3_per_atom": 15.3, "density_g_per_cm3": 4.66, "formation_energy_eV_per_atom": -2.501, "band_gap_eV": 4.17, "least_direct_gap_eV": 4.21, "magnetic_order": "none"}, "measured": ["Measured at an unlisted temperature: a = 5.410 Å and c = 14.377 Å (Hoppe and Kissel, Journal of Fluorine Chemistry 24, 327, 1984; COD 1535574). The relaxed volume is 0.8% larger. In the measured cell, the relaxed fractional coordinates put every atom within 0.07 Å of its measured place."], "notes_on_the_results": {"notes": ["Relaxed InF₃: space group R-3c, 8 atoms in the primitive cell, 15.30 Å³ per atom, 4.66 g/cm³", "Neighbours: In has 6 F at 2.08 Å [InF₆ octahedron]. F has 2 In at 2.08 Å (143° apart). The shortest In–In distance is 3.95 Å.", "DFT ends in this structure both from the starting structure and from a learned potential's guess.", "Formation energy: −2.501 eV per atom, from tetragonal In (space group I4/mmm) and F₂ molecules.", "Magnetism: no moments survive from a start with parallel spins.", "Band gap (PBEsol): 4.17 eV, indirect, from the zone-boundary point k = (0, 0.5, 1) to Γ. The least direct gap is 4.21 eV, at Γ. Here k is in the reciprocal axes of the conventional cell."]}, "run_times": {"this_calculation": ["VASP, PBEsol single point, 3 runs (8 atoms): from 16 s to 27 s (both of those: 50 k-points, spin-polarised, light settings) on 16 vCPUs (AMD EPYC), summing to 64 s.", "The learned potential PET-OMat, finite-difference Hessian to precondition DFT's relaxation, 2 runs (8 atoms): 11 to 12 s each on 4 vCPUs (AMD EPYC).", "VASP, PBEsol relaxation, 2 runs (8 atoms): 42 s (50 k-points, 4 steps) and 57 s (3×3×3 k-mesh, 7 steps) on 16 vCPUs (AMD EPYC).", "VASP, PBEsol single point with band energies (8 atoms, 108 k-points, bands at 70 k-points): 36 s on 16 vCPUs (Intel Xeon).", "Together these used 55 vCPU-minutes."]}}